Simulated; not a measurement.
{"formula": "SrNb6O16", "space_group": "Amm2", "property": "lattice thermal conductivity", "of": {"temperature_K": 300}, "method": {"name": "harmonic phonons by finite displacements in r²SCAN", "program": "Our DFT code for the forces and phonopy 4.13 for the interpolation, with our own scripts for the force constants and sums", "known_error": "In our tests of r²SCAN, 11 of 136 crystals with a measured structure had an imaginary mode, and in 7 crystals whose lowest mode was at 20i to 73i cm⁻¹, VASP's lay within 9 cm⁻¹ of it."}, "notes": ["The remaining notes are on the crystal's structure and ground state.", "The gap in r²SCAN is typically 20 to 30% too narrow, by our tests."], "caution": "Some of these results are doubtful; see the notes after them.", "structure": {"cell": {"a": 3.862, "b": 10.36, "c": 14.839}, "sites": [["Sr", "2a", 0, 0, -0.0004], ["Nb", "2b", 0.5, 0, 0.1915], ["Nb", "2b", 0.5, 0, 0.4052], ["Nb", "4e", 0.5, 0.1817, 0.8369], ["Nb", "4e", 0.5, 0.1869, 0.5837], ["O", "2a", 0, 0, 0.1748], ["O", "2a", 0, 0, 0.396], ["O", "2b", 0.5, 0, 0.5417], ["O", "2b", 0.5, 0, 0.8864], ["O", "4d", 0, 0.1716, 0.8601], ["O", "4d", 0, 0.1861, 0.5863], ["O", "4e", 0.5, 0.1242, 0.288], ["O", "4e", 0.5, 0.1277, 0.0845], ["O", "4e", 0.5, 0.1483, 0.7145], ["O", "4e", 0.5, 0.1926, 0.4452]], "relaxed_in": "r²SCAN", "starting_structure": "a calculated one from the Materials Project"}, "values": {"conductivity_W_per_m_K": null}, "ground_state": {"method": "r²SCAN", "program": "our DFT code", "energy_above_hull_meV_per_atom": 19, "magnetic_order": "none"}, "notes_on_the_results": {"notes": ["No conductivity was calculated, since the Boltzmann equation needs every phonon to be real.", "There are imaginary modes at 4 of the 6 wavevectors that were calculated. The lowest calculated mode is 203i cm⁻¹ at Γ. It has 51% of its kinetic energy on O and 48% on Nb, and moves the atoms mostly along a. O moves furthest. So the crystal would distort at 0 K, unless zero-point motion prevents it. Heat can make such a structure stable, which harmonic phonons can't show."]}, "run_times": {"this_property": ["Our DFT code, r²SCAN single point (23 atoms, 96 k-points): 31 s on 4 vCPUs (AMD EPYC).", "Our DFT code, r²SCAN single point, 201 runs: from 14 s (23 atoms, 96 k-points) to 98 s (46 atoms, 48 k-points) on 16 vCPUs (AMD EPYC), summing to 2.1 h.", "Our DFT code, r²SCAN DFPT permittivity and Born charges with their ground state (23 atoms, 63 k-points, 63-point k-mesh for the density and further k-points of its own for the field's response): 26 s on 16 vCPUs (AMD EPYC).", "phonopy, phonon spectrum and thermal properties from given force constants (23 atoms): 5 s on 4 vCPUs (AMD EPYC).", "phonopy, phonon density of states from given force constants (23 atoms): 3 s on 4 vCPUs (AMD EPYC).", "Together these used 33 vCPU-hours."]}}